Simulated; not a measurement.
{"formula": "NaNd2IrO6", "space_group": "P2_1/c", "property": "effective masses", "method": {"name": "r²SCAN without spin–orbit coupling or phonons, as the bare bands' conductivity masses, averaged over each edge's carriers at 300 K", "program": "Our DFT code and BoltzTraP2 26.3.1", "known_error": "We have no test on magnets or on bands as narrow as its electrons' and holes', whose masses depend strongly on the functional, and whose real carriers often hop as small polarons."}, "notes": ["A carrier's mass is the harmonic mean over directions.", "The distance to the next band is the least at one k-point, among the states within 0.1 eV of the edge.", "Spin–orbit coupling on its heavy atoms can change the masses markedly.", "Real 4f levels, which are left out, can lie within the gap, and then take the place of a band edge.", "The moments are held in their order, which a real crystal may have lost at 300 K. Another order, even of nearly the same energy, can halve or double a heavy mass.", "Values are capped at 50 mₑ. A heavier mass is only rough, and the interpolation's noise can make it far too light.", "The remaining notes are on the crystal's structure and ground state.", "Nd is calculated as trivalent, with its 4f electrons held in the core, so their moment and levels are left out. Its PAW file is pslibrary's, regenerated with an added f projector that was set by agreement with VASP.", "r²SCAN can choose the wrong magnetic order, or give one to a crystal that really has none."], "caution": "Some of these results are doubtful; see the notes after them.", "values": {"electron_mass_mₑ": 11, "electron_masses_by_direction_mₑ": {"at 5° from c": 5.6, "at 5° from the normal to the bc plane": 15, "along b": 37}, "electron_density_of_states_mass_mₑ": 7.2, "effective_density_of_conduction_states_at_300_K_per_cm3": 4.8e+20, "distance_to_the_next_conduction_band_of_its_spin_eV": 0.0, "hole_mass_mₑ": 10, "hole_masses_by_direction_mₑ": {"at 20° from a": 4.8, "at 20° from the normal to the ab plane": 12, "along b": "over 50"}, "hole_density_of_states_mass_mₑ": 7.8, "effective_density_of_valence_states_at_300_K_per_cm3": 5.4e+20, "distance_to_the_next_valence_band_of_its_spin_eV": 0.0}, "structure": {"cell": {"a": 5.498, "b": 5.908, "c": 9.518, "beta": 123.13}, "sites": [["Na", "2a", 0, 0, 0], ["Nd", "4e", 0.2245, 0.0736, 0.7441], ["Ir", "2d", 0.5, 0, 0.5], ["O", "4e", 0.1493, 0.1753, 0.4468], ["O", "4e", 0.279, 0.722, 0.438], ["O", "4e", 0.3776, 0.0452, 0.2629]], "relaxed_in": "r²SCAN", "starting_structure": "a measured one from the Crystallography Open Database"}, "ground_state": {"method": "r²SCAN", "program": "our DFT code", "energy_above_hull_meV_per_atom": 0, "magnetic_order_without_4f_moments": "antiferromagnetic"}, "notes_on_the_results": {"notes": ["Holes: 4.79 mₑ at 20° from a, 12.2 at 20° from the normal to the ab plane and 390 along b, with a harmonic mean of 10.2. Their density-of-states mass, with all bands and valleys, is 7.76 mₑ. At the edge's own wavevector, the next band of its spin lies 0.10 eV lower. Among the states within 0.1 eV of the edge, that vertical distance falls to zero.", "The gap of these bands, 0.35 eV, is well under HSE06's, 1.59, but HSE06 can overstate the gaps of such compounds, so either may be the nearer.", "The real crystal may be a metal, without these band edges.", "The magnetic cell is twice as large as the crystal's primitive cell. That folds the bands, so the next band can be the same one, brought from another wavevector.", "The remaining notes are on the crystal's structure and ground state.", "Without a U, the gap in r²SCAN of a compound with moments on an open d shell can be several times too narrow.", "The ground state leaves out spin–orbit coupling, which is strong on Ir, and can change or remove the moments, and with them the order and any gap.", "By the formula's charges, its Ir has four 5d electrons, and in an octahedron spin–orbit coupling usually leaves such an ion with no moment (J = 0). So the real crystal may well have no moments on Ir, and no order of them. In our tests K₂OsBr₆ and Ba₂YIrO₆ kept their moments even with the coupling, though both are really non-magnetic (Warzanowski et al., doi:10.1103/PhysRevB.108.125120, 2023; and Hammerath et al., arXiv:1707.06027, 2017)."]}, "run_times": {"this_property": ["Our DFT code, r²SCAN single point with band energies, 5 runs (40 atoms, 96 k-points, spin-polarised): from 2.0 min (bands at 15 k-points) to 10 min (bands at 204 k-points) on 16 vCPUs (AMD EPYC), summing to 30 min.", "BoltzTraP2, band interpolation and Boltzmann transport (40 atoms, 16 bands, 229 irreducible k-points): 6 s on 4 vCPUs (AMD EPYC).", "Together these used 8.0 vCPU-hours."]}}